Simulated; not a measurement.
{"formula": "Y2OsB6", "space_group": "Pbam", "property": "Mössbauer parameters", "of": {"nucleus": "189Os"}, "method": {"name": "r²SCAN", "program": "dft", "known_error": "These runs use's own PAW data, which differ from the ground state's."}, "notes": ["The parameters are for atoms at rest. Velocities are for the γ ray of 36.2 keV. The coupling is eQVzz, for the ground level's tabulated quadrupole moment Q of +860 mb (Stone, IAEA, INDC(NDS)-0833, 2021).", "The isomer shift is against a source of ¹⁸⁹Ir, from the density at the nucleus by a straight line that is fitted to the measured shifts of 5 sites. So few sites, none of them in an alloy, make the known error itself unsure, and three of them are complex ions, which we calculated in salts of our own choice. We haven't compared this nucleus's calculated couplings with measured ones.", "Spin–orbit coupling is left out, which can move the gradients at and beside Os. In our tests it moved some heavy elements' by next to nothing, and Bi's in Bi₂Se₃ by over half.", "Where the asymmetry is near 1, the signs and Vzz's axis say little."], "structure": {"cell": {"a": 9.157, "b": 11.527, "c": 3.656}, "sites": [["Y", "4g", 0.0558, 0.1264, 0], ["Y", "4g", 0.1776, 0.4137, 0], ["Os", "4g", 0.1375, 0.6785, 0], ["B", "4h", 0.0161, 0.2868, 0.5], ["B", "4h", 0.0537, 0.5675, 0.5], ["B", "4h", 0.112, 0.9689, 0.5], ["B", "4h", 0.1323, 0.8139, 0.5], ["B", "4h", 0.2097, 0.2326, 0.5], ["B", "4h", 0.2469, 0.58, 0.5]], "relaxed_in": "r²SCAN", "starting_structure": "a calculated one from the Materials Project"}, "values": {"sites": {"Os": {"isomer_shift_mm_per_s": 0.06, "quadrupole_coupling_mm_per_s": 3.96, "Vzz_1e21_V_per_m2": 5.56, "asymmetry": 0.88, "Vzz_axis": "at 80° to its shortest bond (to B)"}}}, "ground_state": {"method": "r²SCAN", "program": "dft", "energy_above_hull_meV_per_atom": 0, "magnetic_order": "none"}, "notes_on_the_results": {"notes": ["By Löwdin's projections in the DFT code, Os's d orbitals hold 6.76 electrons, and dxy + dx²−y² − (dxz + dyz)/2 − dz² is −0.12, with z along the axis of Vzz. These counts move charge from anions to cations, so they compare only between sites with like neighbours, and to about 0.03 electron. A positive imbalance makes Vzz more positive, but uneven p orbitals, which aren't counted, often outweigh it."]}, "run_times": {"this_property": ["r²SCAN single point with electric field gradients (36 atoms, 240 k-points): 60 s on 4 vCPUs (Intel Xeon).", "r²SCAN single point with electric field gradients on a coarser k-mesh as a check (36 atoms, 144 k-points): 60 s on 4 vCPUs (Intel Xeon).", "r²SCAN single point (36 atoms, 240 k-points): 19 s on 16 vCPUs (AMD EPYC).", "Together these used 13 vCPU-minutes."]}}